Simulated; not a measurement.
{"formula": "Cu3(TeO3)2I2", "space_group": "C2/m", "property": "band gap", "method": {"name": "HSE06, without phonons or spin–orbit coupling, but for the values that name the coupling", "program": "dft", "known_error": "In our tests on nine magnetic oxides of copper, HSE06's gap was always wider than the measured one, by 1.4 eV on average."}, "notes": ["Whether the gap is direct is judged in the zone of the magnetic cell, which is twice as large as the crystal's primitive cell and folds its bands.", "Excitations within a partly filled d shell can absorb light far below this gap.", "That is with the moments along c, and is only an estimate, since a magnet's band edges may be other states in the two methods.", "The remaining notes are on the crystal's structure and ground state.", "r²SCAN binds monovalent Cu in oxides too weakly against divalent Cu and the metal, by about 0.1 eV for each Cu atom in our test against measurement. So it makes Cu₂O unstable against CuO and Cu, though the real one is stable. r²SCAN binds monovalent Cu in halides too weakly against divalent Cu and the metal, by 0.3 to 0.5 eV for each Cu atom in our tests against measurement. So it makes the real CuCl, CuBr and CuI unstable, and halides with less Cu too stable.", "r²SCAN+rVV10 can choose the wrong magnetic order, or give one to a crystal that really has none."], "values": {"band_gap_eV": 2.57, "gap_type": "indirect", "least_direct_gap_eV": 2.72, "band_gap_with_spin_orbit_eV": 2.52, "sizes_of_the_largest_moments_within_atomic_spheres_μB": {"Cu": 0.72}}, "structure": {"cell": {"a": 9.317, "b": 6.278, "c": 8.771, "beta": 105.41}, "sites": [["Cu", "2a", 0, 0, 0], ["Cu", "4i", 0.406, 0, 0.1218], ["Te", "4i", 0.1703, 0, 0.7578], ["I", "4i", 0.2804, 0, 0.359], ["O", "4i", 0.3648, 0, 0.881], ["O", "8j", 0.0893, 0.1962, 0.882]], "relaxed_in": "r²SCAN+rVV10", "starting_structure": "a calculated one, made by putting other elements into a structure from the Materials Project or the Crystallography Open Database and relaxing it with the learned potential PET-OMat"}, "ground_state": {"method": "r²SCAN+rVV10", "program": "dft", "energy_above_hull_meV_per_atom": 13, "band_gap_eV": 0.84, "band_gap_with_spin_orbit_eV": 0.79, "magnetic_order": "antiferromagnetic"}, "notes_on_the_results": {"notes": ["The gap with spin–orbit coupling is HSE06's, less the 0.05 eV that the coupling takes from the gap in r²SCAN+rVV10 on this structure."]}, "run_times": {"this_property": ["HSE06 single point with band energies (26 atoms, 18 k-points, bands at 7 k-points, spin-polarised): 95 s on 32 vCPUs (Intel Xeon)."]}}